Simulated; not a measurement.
{"fragment": "RuCl4", "formula": "RuCl4", "covered_by": "Ru*, 24 in the cell, or 22.3 a nm²", "face": "RuAl(100)", "about": "Part of a network of reactions for the thermal atomic layer deposition of RuAl on itself. The slab was cut from the crystal at rev-vdW-DF2's lattice (a = 2.993 Å), and is 8.8 Å thick, with its lowest 57% of atoms held and Al outermost. In rev-vdW-DF2 it had the lowest surface energy of 8 endings of 5 low-index faces that aren't polar, each in its smallest cell, at chemical potentials midway between those of the film's equilibria with its two neighbouring solids. In rev-vdW-DF2's tests of this slab with Cl, CO and an adatom, a finer k-mesh than the energies' moved an energy of adsorption by up to 0.02 eV (0.9%), a wider cell (where the site was the same) by 0.02 eV (0.9%), and more held layers by 0.02 eV (1.2%), where the percentages are of those energies' mean size.", "method": "Plane-wave PAW DFT in our DFT code. rev-vdW-DF2 made the structures and vibrations, from starts that learned potentials proposed, and r²SCAN+rVV10, optB88-vdW and RPBE are single points on those structures. optB88-vdW is close kin to rev-vdW-DF2, so their agreement shows little. RPBE has no dispersion, so it binds large fragments too weakly, to the slab and to each other. A star marks what is adsorbed. Energies are electronic, with no zero-point energy unless they say so. PET-MAD ran with D3 dispersion. The slab is Al48Ru36, with its lowest 48 atoms held, in a cell of 1.07 nm² by 27.5 Å, with a dipole correction. Its k-mesh is 2×2 shifted for structures and 3×3 for energies, which are extrapolated from a Gaussian smearing of 0.2 eV. Each energy had a search for lower electronic states. rev-vdW-DF2's also tested for a magnet, and the other methods have spin only where it found one. But r²SCAN+rVV10, which favours magnets, was tried with spin on this layer in any case. In a bond or a structure the slab's atoms are marked (s) and the layer's (l), and z is from the slab's highest atom under the layer alone. Atoms count as bonded within 1.22 times the sum of their covalent radii plus 0.1 Å, and hollows of different stacking aren't told apart. Wavenumbers are with the slab held still, so by the reduced mass the stretch of a bond to one of its atoms is too low, by up to about half where that atom is much the lighter. The layer is held still too, so the stretch of a heavy atom's bond to one of its light atoms can be several times too low. The layer serves as the surface. Its atoms stay near their places in the lowest arrangement found in which all touch the slab, and none of the slab's moves by over about 1.8 Å. Each energy is taken against that layer alone. Whatever the equation names is added to the whole layer. Whether such a layer would form, or last at a process's temperature, isn't tested here.", "the_layer_alone_in_rev-vdW-DF2": {"copies_by_their_bonds": {"Ru to 4 Al and 1 Ru": 12, "Ru to 1 Al": 12}, "contacts_of_bonding_length_between_copies": {"Ru–Ru": 96}}, "known_errors": ["Against 9 binding energies of H, O and small molecules on Ru, Rh and Ir, derived from measurements, the mean absolute error was 0.33 eV (29% of the mean size) in rev-vdW-DF2, 0.49 (43%) in r²SCAN+rVV10, 0.33 (29%) in optB88-vdW and 0.29 (25%) in RPBE. In rev-vdW-DF2, all of them were too strong. RPBE's error is mostly that of NH₃ and two alkanes, which it binds too weakly or not at all. In rev-vdW-DF2, 7 differences between them of over 0.2 eV (0.61 on average) were 25% off, and 100% had the right sign. So rev-vdW-DF2 missed our pass mark (0.2 eV and 25%, with differences under 50% off and 85% right in sign). Trends between faces are barely tested. No measured case had a halogen, a precursor or a large ligand, or was on Mo or a compound.", "In all 26 whole reactions that were checked against tabulated enthalpies (of metal halides, carbonyls and RuO₄), all four methods put the way from the gaseous precursor to the film too far uphill, by a mean 1.6 to 1.9 eV a molecule (47% to 57% of the mean size). Their spread doesn't show this error, and how it's shared among the steps is unknown.", "That check is of clean faces. Among spectators only two values were checked, water's binding among O on Ru and CO's barrier to burning among O on Rh (with 0.44 of a layer, against the measured 0.5), and the mean absolute error was 0.18 eV (20% of the mean size) in rev-vdW-DF2, 0.33 (37%) in r²SCAN+rVV10, 0.18 (21%) in optB88-vdW and 0.27 (30%) in RPBE. These are too few for a pass.", "A lower arrangement may exist. A fragment that is no step's reactant has seldom had such a start.", "Of 161 random states and tops on covered faces, a search twice as long from another seed found one lower by over 0.1 eV for 29 (18%), by 1.12 eV at most, and only a higher one for 25. It found one for 1 of the 2 that had none.", "In 14 random cases with no spin in the narrower cells, VASP's r²SCAN+rVV10 gave the saddles' heights over their two ends within 0.008 eV of this program's on average (1.0% of their mean size), and 0.04 eV at worst."], "search": "The learned potential PET-MAD relaxed 112 starts, and then 96 changes to the lowest. The starts brought the free molecule down onto the layer, and as that could bond its centre to the surface, 72 more were docked. Another learned potential relaxed the lowest again, with more starts. DFT relaxed 4 of the proposed structures.", "reaction": "RuCl4(g) → RuCl4*", "its_energy_eV": {"covered": {"r²SCAN+rVV10": -7.83, "optB88-vdW": -7.97, "RPBE": -5.19, "signs": "agree"}, "clean": {"rev-vdW-DF2": -6.84, "r²SCAN+rVV10": -7.04, "optB88-vdW": -6.94, "RPBE": -5.5}}, "rise_from_the_clean_face_eV": {"r²SCAN+rVV10": -0.79, "optB88-vdW": -1.03, "RPBE": 0.31, "signs": "differ, but only by RPBE's"}, "in_rev-vdW-DF2": {"bonded": "Ru to 2 Ru; Cl to 2 Ru (×2); Cl to 1 Ru (×2)", "bonded_on_the_clean_face": "Ru to 4 Al; Cl to 1 Al (×4)", "bonds_to_the_slab_Å": {"Ru1–Ru(l)": [2.59, 2.6], "Cl2–Ru(l)": [2.5, 2.52], "Cl3–Ru(l)": [2.34], "Cl4–Ru(l)": [2.5, 2.52], "Cl5–Ru(l)": [2.34]}, "own_bonds_Å": {"Ru1–Cl2": 2.45, "Ru1–Cl3": 2.38, "Ru1–Cl4": 2.45, "Ru1–Cl5": 2.38}, "bader_charge_e": -1.15, "bader_charges_e": {"Ru1": 0.58, "Cl2": -0.44, "Cl3": -0.42, "Cl4": -0.44, "Cl5": -0.42}, "work_function_eV": {"the_layer_alone": 5.1, "with_it": 5.1}, "wavenumbers_cm-1": "45 50 65 117 137 149 175 179 196 216 225 244 251 273 278", "moment_of_the_cell_μB": {"the_layer_alone": 11.41, "with_it": 0}, "structure_Å": "Ru1 0.00 0.00 5.30; Cl2 -0.36 2.43 5.34; Cl3 -2.30 -0.49 5.62; Cl4 2.37 0.61 5.33; Cl5 0.43 -2.32 5.62; Ru(l) 1.45 -0.23 3.16; Ru(l) -0.76 1.25 3.16; Ru(l) 0.68 3.49 3.30; Ru(l) -2.29 -0.95 3.33; Ru(l) 2.94 1.99 3.30; Ru(l) 0.01 -2.49 3.32"}, "notes": ["Each method takes the free molecule at its own lowest spin, with 0 unpaired electrons in rev-vdW-DF2, but 4 in r²SCAN+rVV10. On the surface they all began from rev-vdW-DF2's spin, so one that favours another may bind it too weakly, by up to several tenths of an eV."], "doubts": ["Some of these results are doubtful; see the notes after them."], "notes_on_the_results": {"doubts": ["RuCl4* moves distant atoms of the slab or the layer by up to 0.41 Å, so its energy may include a change of the face itself.", "RuCl4* had the program's warning on its electronic state: changed order, unconfirmed state.", "On PET-MAD 99 of 112 starts of RuCl4* broke up, so it may split as it lands. Its state is only the lowest that stayed whole.", "The layer itself may not last. In rev-vdW-DF2 a structure of it in which a copy rose out of contact with the slab lay 0.42 eV lower, and was set aside.", "The layer alone has a moment in r²SCAN+rVV10 that differs from rev-vdW-DF2's by over 2 μB, so that energy may include the slab's own magnetism."]}, "run_times": ["a search for a fragment's layers with the learned potential PET-MAD (109 atoms): 1,472 s on 16 vCPUs (AMD EPYC).", "anneals by molecular dynamics, and relaxations with a learned potential, and not DFT (108 atoms): 94 s on one shared H100.", "relaxations with a learned potential, and not DFT, 2 runs (108 to 113 atoms): 1 to 14 s each on one shared H100.", "rev-vdW-DF2 relaxation of a slab in our DFT code, 8 runs (108 to 113 atoms): 149 to 1,287 s each on 16 vCPUs (AMD EPYC, Intel Xeon).", "rev-vdW-DF2 single point on a slab in our DFT code, with a search for lower electronic states, 2 runs (108 atoms): 185 to 282 s each on 32 vCPUs (AMD EPYC, Intel Xeon).", "a search for a fragment's poses with the learned potential PET-MAD (113 atoms): 1,542 s on 16 vCPUs (AMD EPYC).", "r²SCAN+rVV10 single point on a slab in our DFT code, with a search for lower electronic states, 2 runs (108 to 113 atoms): 234 to 4,656 s each on 32 vCPUs (AMD EPYC, Intel Xeon).", "optB88-vdW single point on a slab in our DFT code, with a search for lower electronic states (108 atoms): 193 s on 32 vCPUs (AMD EPYC).", "RPBE single point on a slab in our DFT code, with a search for lower electronic states (108 atoms): 240 s on 32 vCPUs (Intel Xeon).", "rev-vdW-DF2 single point on a slab in our DFT code, with a search for lower electronic states, 2 runs (108 to 113 atoms): 396 to 405 s each on 16 vCPUs (AMD EPYC, Intel Xeon).", "rev-vdW-DF2 force constants of an adsorbate by finite differences in our DFT code (113 atoms): 940 s on 16 vCPUs (Intel Xeon).", "r²SCAN+rVV10 single point on a slab in our DFT code, with a search for lower electronic states (113 atoms): 221 s on 16 vCPUs (AMD EPYC).", "optB88-vdW single point on a slab in our DFT code, with a search for lower electronic states (113 atoms): 157 s on 16 vCPUs (Intel Xeon).", "RPBE single point on a slab in our DFT code, with a search for lower electronic states (113 atoms): 62 s on 16 vCPUs (AMD EPYC)."]}